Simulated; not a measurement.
{"formula": "CaAsP", "space_group": "C2", "property": "electric field gradients and quadrupole couplings", "method": {"name": "r²SCAN", "program": "dft", "known_error": "In our tests on 74 crystals, 83 quadrupole couplings of various elements lay typically 10% from the measured ones, and within 25% four times in five, though small ones can be far off."}, "notes": ["The gradients are for atoms at rest. Vzz is the tensor's principal value of largest size. A coupling is the size of eQVzz/h, for the isotope's tabulated quadrupole moment Q (Stone, IAEA, INDC(NDS)-0833, 2021). A site's number counts its element's sites in the structure's order."], "caution": "Some of these results are doubtful; see the notes after them.", "structure": {"cell": {"a": 5.519, "b": 9.567, "c": 5.728, "beta": 114.66}, "sites": [["Ca", "2a", 0, 0, 0], ["Ca", "2b", 0, 0.265, 0.5], ["As", "4c", 0.0989, 0.5262, 0.2354], ["P", "4c", 0.0879, 0.7419, 0.7132]], "relaxed_in": "r²SCAN", "starting_structure": "a calculated one from the Alexandria database"}, "values": {"sites": {"Ca1": {"Vzz_1e21_V_per_m2": -2.1, "asymmetry": 0.49, "isotope": "43Ca", "quadrupole_coupling_size_MHz": 2.07, "highest_NQR_line_MHz": 0.432}, "Ca2": {"Vzz_1e21_V_per_m2": -1.89, "asymmetry": 0.96, "isotope": "43Ca", "quadrupole_coupling_size_MHz": 1.87, "highest_NQR_line_MHz": 0.36}, "As": {"Vzz_1e21_V_per_m2": -28.8, "asymmetry": 0.42, "Vzz_axis": "at 90° to its shortest bond (to P)", "isotope": "75As", "quadrupole_coupling_size_MHz": 216, "highest_NQR_line_MHz": 111}, "P": {"Vzz_1e21_V_per_m2": -10.8, "asymmetry": 0.57}}}, "ground_state": {"method": "r²SCAN", "program": "dft", "energy_above_hull_meV_per_atom": 60, "magnetic_order": "none"}, "notes_on_the_results": {"notes": ["By Löwdin's projections, As's p orbital along the axis of Vzz holds 1.55 electrons, and the two across it 1.02 each on average. These counts move charge from anions to cations, so they compare only between sites with like neighbours, and to about 0.03 electron. In our tests such counts followed large changes of a gradient, but not always those of about 10%.", "Where the asymmetry is near 1, Vzz's sign and axis say little.", "The remaining notes are on the crystal's structure and ground state.", "At its size, the gap in r²SCAN is typically 20 to 40% too narrow, by our tests, and can be under half the real one."]}, "run_times": {"this_property": ["r²SCAN single point with electric field gradients (6 atoms, 294 k-points): 14 s on 4 vCPUs (AMD EPYC).", "r²SCAN single point (6 atoms, 294 k-points): 16 s on 4 vCPUs (AMD EPYC).", "Together these used 2.0 vCPU-minutes."]}}